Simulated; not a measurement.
{"formula": "Rb3KVCl6", "space_group": "R-3c", "property": "Bader charges", "method": {"name": "r²SCAN+U+rVV10 (U = 1 eV on V), with Bader's analysis of the density", "program": "our DFT code", "known_error": "In our tests on over 100 crystals, our DFT code's and VASP's mean charges of an element differed by 0.01 e in the median, and by about 0.3 e at most, in perchlorates, where our DFT code's match a calculation with all the electrons."}, "notes": ["A Bader charge is not an oxidation state: in a salt it's usually smaller, and in an alloy it also counts how the atoms share the space.", "Our own script averages the atoms' charges, and gives any maximum of the density on a bond between two like atoms of a non-metal or metalloid to those atoms.", "The remaining notes are on the crystal's structure and ground state.", "In our tests on five chlorides and bromides, the gap in r²SCAN with a U was up to 1.5 eV too narrow.", "r²SCAN+U+rVV10 can choose the wrong magnetic order, or give one to a crystal that really has none."], "caution": "The crystal's structure or ground state is in some doubt; see the notes after the results.", "structure": {"cell": {"a": 12.23, "c": 14.894}, "sites": [["Rb", "18e", 0.3709, 0, 0.25], ["K", "6a", 0, 0, 0.25], ["V", "6b", 0, 0, 0], ["Cl", "36f", 0.0241, 0.1789, 0.4006]], "relaxed_in": "r²SCAN+U+rVV10 (U = 1 eV on V)", "starting_structure": "a guess, made by putting other elements into another crystal's structure, and relaxing or resizing it with learned potentials"}, "values": {"mean_charges_e": {"Rb": 0.86, "K": 0.84, "V": 1.44, "Cl": -0.81}, "mean_basin_volumes_Å3": {"Rb": 27.3, "K": 20.5, "V": 11.6, "Cl": 32.9}}, "ground_state": {"method": "r²SCAN+U+rVV10", "program": "our DFT code", "energy_above_hull_meV_per_atom": 0, "magnetic_order": "antiferromagnetic", "kind_of_order_is_decided_in_this_method": false}, "notes_on_the_results": {"notes": ["The basins leave out 3% of the cell, where the density is under 0.001 electrons per bohr³.", "The remaining notes are on the crystal's structure and ground state.", "The magnetic order is undecided, since the lowest states are too close to rank with confidence. The spins lie 7.4 Å or more apart and hardly couple, so they would be paramagnetic at all but the lowest temperatures.", "The gap depends on the order: in r²SCAN+U+rVV10 and on the same k-points, another state, with a net moment of 3.0 μB per formula unit, has a gap that is 0.07 eV narrower."]}, "run_times": {"this_property": ["Our DFT code, r²SCAN+U+rVV10 single point with Bader charges (22 atoms, 54 k-points, spin-polarised): 42 s on 16 vCPUs (Intel Xeon)."]}}